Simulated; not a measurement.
{"formula": "Cs2BeCrS4", "space_group": "Fddd", "property": "orbital make-up of the electronic states", "method": {"name": "r²SCAN+rVV10, with Löwdin's projections of the states", "program": "our DFT code", "known_error": "In our tests on 61 crystals, our DFT code and VASP agreed within 0.05 eV on a centre and 1 point on a share nine times in ten, but another choice of orbitals often changes a share by 10 to 60% of itself, and typically moves a centre by 0.1 eV, or by 0.3 for an early metal's d and 0.7 for a metal's p."}, "notes": ["Our DFT code projects the states on free atoms' orbitals, made orthogonal by Löwdin's method, and our own script averages over energy, so counts and shares are approximate.", "A shell's centre is the mean energy of the middle 80% of its filled states, over all its element's atoms, and its marks are the means around their 10% and 90% points. Its count includes its share of the bonds, so a formally empty shell has one too.", "Energies are from the valence-band top, and states are counted down to −17 eV. A shell may have gaps between its marks, so its centre is a mean and needn't be a level. Weight in a distant band can pull a mark far out, and the centre too.", "The shares of the highest filled and the lowest empty state are means over any states that are degenerate with them. Those within 0.3 eV can differ, since a flatter band nearby can outweigh that state.", "The rest of the states lies in shells that aren't named, such as most elements' outer s, or in no orbital, as between the atoms. Most metals' empty p shells aren't projected on, so their neighbours' counts and shares take in part of that weight.", "The empty d shell of Cs isn't projected on, so the other atoms' shares take in part of that weight.", "These states are calculated without spin–orbit coupling, which would split Cs 5p.", "The remaining notes are on the crystal's structure and ground state.", "Without a U, the gap in r²SCAN+rVV10 of a compound with moments on an open d shell can be several times too narrow.", "r²SCAN+rVV10 can choose the wrong magnetic order, or give one to a crystal that really has none."], "values": {"filled_shells": {"Cs 5p": {"electrons_per_atom": 6.0, "centre_eV": -8.25, "lower_mark_eV": -8.5, "upper_mark_eV": -8.0}, "Cr 3d": {"electrons_per_atom": 4.8, "centre_eV": -2.64, "lower_mark_eV": null, "upper_mark_eV": -0.3}, "S 3p": {"electrons_per_atom": 4.7, "centre_eV": -2.56, "lower_mark_eV": -4.2, "upper_mark_eV": -1.0}}, "shares_within_0.3_eV_of_the_valence_band_top_percent": {"S 3p": 57, "Cr 3d": 38, "the rest": 5}, "shares_within_0.3_eV_of_the_conduction_band_bottom_percent": {"Cr 3d": 53, "S 3p": 38, "the rest": 9}, "shares_of_the_highest_filled_state_percent": {"S 3p": 60, "Cr 3d": 35, "the rest": 4}, "shares_of_the_lowest_empty_state_percent": {"Cr 3d": 55, "S 3p": 35, "the rest": 10}}, "structure": {"origin_choice": 2, "cell": {"a": 5.477, "b": 13.528, "c": 24.367}, "sites": [["Cs", "16g", 0.125, 0.125, 0.4486], ["Be", "8a", 0.125, 0.125, 0.125], ["Cr", "8b", 0.125, 0.125, 0.625], ["S", "32h", 0.1194, 0.2888, 0.3264]], "relaxed_in": "r²SCAN+rVV10", "starting_structure": "a calculated one from the Alexandria database"}, "ground_state": {"method": "r²SCAN+rVV10", "program": "our DFT code", "energy_above_hull_meV_per_atom": 17, "magnetic_order": "antiferromagnetic"}, "notes_on_the_results": {"notes": ["Part of Cr 3d lies far down, among the s bands, which pull its lower mark down to −5.9 eV, so that isn't given as a value.", "The highest energy at which Cs 5p holds most of the states is −8.01 eV, and the next band begins 3.00 eV above that."]}, "run_times": {"this_property": ["Our DFT code, r²SCAN+rVV10 single point with density of states (32 atoms, 36 k-points, 240-point k-mesh for the density of states, spin-polarised): 2.8 min on 16 vCPUs (AMD EPYC)."]}}